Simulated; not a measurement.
{"formula": "MgCu6Al2", "space_group": "C2/c", "property": "Bader charges", "method": {"name": "r²SCAN, with Bader's analysis of the density", "program": "our DFT code", "known_error": "In our tests on over 100 crystals, our DFT code's and VASP's mean charges of an element differed by 0.01 e in the median, and by about 0.3 e at most, in perchlorates, where our DFT code's match a calculation with all the electrons."}, "notes": ["Sites are numbered by element in the order of the structure's list, and are given only where an element's atoms differ by 0.05 e or more.", "A Bader charge is not an oxidation state: in a salt it's usually smaller, and in an alloy it also counts how the atoms share the space.", "Our own script averages the atoms' charges, and gives any maximum of the density on a bond between two like atoms of a non-metal or metalloid to those atoms.", "Electrons between the atoms, as in an electride, count as an atom's unless the density has a maximum there."], "structure": {"cell": {"a": 12.068, "b": 8.69, "c": 4.451, "beta": 97.95}, "sites": [["Mg", "4e", 0, 0.1211, 0.25], ["Cu", "8f", 0.0546, 0.3782, 0.5373], ["Cu", "8f", 0.1225, 0.1318, 0.801], ["Cu", "8f", 0.2283, 0.1227, 0.3564], ["Al", "8f", 0.1632, 0.3736, 0.0931]], "relaxed_in": "r²SCAN", "starting_structure": "a calculated one from the Alexandria database"}, "values": {"mean_charges_e": {"Mg": 1.58, "Cu": -0.78, "Al": 1.55}, "charges_of_unlike_sites_e": {"Cu1": -0.76, "Cu2": -0.85, "Cu3": -0.73}, "mean_basin_volumes_Å3": {"Mg": 5.4, "Cu": 15.8, "Al": 7.7}}, "ground_state": {"method": "r²SCAN", "program": "our DFT code", "energy_above_hull_meV_per_atom": 76, "magnetic_order": "none"}, "run_times": {"this_property": ["Our DFT code, r²SCAN single point with Bader charges (18 atoms, 384 k-points): 54 s on 16 vCPUs (Intel Xeon)."]}}